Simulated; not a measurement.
{"formula": "Cu2MgSiS4", "space_group": "Pmn2_1", "property": "core-level shift in X-ray photoemission", "of": {"line": "Mg 2p", "reference": "magnesium, in space group 194"}, "method": {"name": "r²SCAN without spin–orbit coupling, with a core electron taken out of one atom in a supercell of 32 atoms, and the valence electrons relaxed (ΔSCF). Our own script subtracts the reference crystal's result", "program": "VASP 6.6.1, with our DFT code and pydefect 0.10.1 for a charged supercell's images", "known_error": "In our tests on 31 lines of mostly covalent crystals with a gap and no oxygen or halogen, it missed the measured shifts by 0.3 eV on average, usually too high, and by about 0.9 in diamond, AlN and ZnS, while in ionic oxides most shifts were about 1 eV too high."}, "notes": ["The hole leaves the supercell charged. The screening part includes a correction of +0.41 eV for its periodic images, with the electrons' permittivity of 5.8 to 6.2 that our DFT code gives in r²SCAN.", "Counted from the valence band's top, as the known error's measurements of such crystals are too, a shift tells as much of that top as of the atom's charge. Counted from the Fermi level, as most spectra are, the line would lie higher by up to that top's real distance from the conduction band. The top is r²SCAN's, whose error differs between kinds of state, so a small shift between two crystals with unlike tops may be the functional's.", "A positive shift is a higher binding energy than the reference's. The initial-state part is from the level's depth in the ground state, and the screening part is positive where the hole is screened less well than in the reference. Satellites, vibrations and surfaces are left out.", "The level's depth is from the crystal's own cell, and the screening part from two runs of the supercell with the same settings, with the hole and without. There the hole's atom is a species of its own, and the others may have softer PAW files.", "The reference was calculated at its measured structure.", "The remaining notes are on the crystal's structure and ground state.", "r²SCAN puts Cu's and Ag's filled d levels too high, so such a compound's gap is typically 0.6 to 1.1 eV too narrow, and can close."], "structure": {"cell": {"a": 7.543, "b": 6.406, "c": 6.17}, "sites": [["Cu", "4b", 0.2479, 0.1766, 0], ["Mg", "2a", 0, 0.3439, 0.4897], ["Si", "2a", 0, 0.678, 0.9919], ["S", "2a", 0, 0.3587, 0.889], ["S", "2a", 0, 0.6953, 0.3389], ["S", "4b", 0.2284, 0.8379, 0.8691]], "relaxed_in": "r²SCAN", "starting_structure": "a measured one from the Crystallography Open Database"}, "values": {"binding_energy_from_the_valence_band_top_eV": 50.68, "binding_energy_shift_eV": 1.18, "initial_state_part_eV": -0.12, "screening_part_eV": 1.31, "counted_from": "the valence band's top", "reference_counted_from": "the Fermi level"}, "ground_state": {"method": "r²SCAN", "program": "our DFT code", "energy_above_hull_meV_per_atom": 2, "magnetic_order": "none"}, "run_times": {"this_property": ["Our DFT code, r²SCAN DFPT permittivity and Born charges with their ground state (16 atoms, 72 k-points, further k-points of its own for the field's response): 27 s on 16 vCPUs (AMD EPYC).", "pydefect, image-charge correction: 2 s on 4 vCPUs (AMD EPYC).", "Its runs, timed or not, include those on its reference."]}}